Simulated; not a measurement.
{"formula": "W3Fe", "space_group": "Cmmm", "property": "relaxed structure and formation energy", "method": {"name": "r²SCAN", "program": "dft", "known_error": "On magnetic metals in our tests, it missed measured formation enthalpies by 0.08 eV per atom and volumes by 2% on average. Its competing phases and elements may have used any of our builds. Put on one zero, their energies agreed within 0.13 meV per atom in nine of ten, but about one magnetic run in fifty ended in another state."}, "notes": ["A learned potential took the relaxation's first steps, and DFT finished it. No distortion of lower symmetry was looked for, except any that an order of spins or orbitals brings, so the crystal may be unstable against one.", "The values with spin–orbit coupling rest on a further run, with no atom moved and the spins started along c. All the others leave it out.", "The hull is built from a list of measured and predicted phases of these elements, in the same method. Most of those were relaxed by a learned potential and then loosely by DFT, which in a few left the potential's cell as it was.", "In our tests the cohesive energies of 22 transition metals missed by 0.4 eV per atom on average, and a compound carries its elements' errors in proportion.", "The states at the Fermi level are averaged over about 0.1 eV.", "A label such as W1 counts that element's sites, in the structure's order.", "The formation energy is relative to bcc W and ferromagnetic bcc Fe.", "Our list of phases has no other structure of this formula, so none was compared.", "r²SCAN puts the magnetic metals Cr, Fe and Co too low in energy beside many of their compounds, so one that has been made can seem unstable, most of all where that element is among its competing phases. In our tests, the formation energies of CoSb, Co₂P, Zr₂Co, HfCo₂, FeGe, FeSi and Cr₃Si lay about 0.1 to 0.2 eV per atom above measured ones, but those of Pt's alloys with Cr or Fe (CrPt₃, FePt, FePt₃ and Fe₃Pt) lay about as far below.", "r²SCAN can give a metal moments that are too large, or that the real one lacks, and can choose the wrong order."], "values": {"formation_energy_eV_per_atom": 0.11, "energy_above_hull_meV_per_atom": 110, "cohesive_energy_eV_per_atom": 7.03, "band_gap_eV": 0.0, "states_at_fermi_level_per_eV_per_atom": 0.49, "unenhanced_sommerfeld_coefficient_mJ_per_K2_per_mol_of_atoms": 1.16, "density_g_per_cm3": 16.86, "volume_Å3_per_atom": 14.95, "magnetic_order": "antiferromagnetic", "kind_of_order_is_decided_in_this_method": true, "net_moment_μB_per_formula_unit": 0.0, "formation_energy_with_spin_orbit_eV_per_atom": 0.117, "band_gap_with_spin_orbit_eV": 0.0, "states_at_fermi_level_with_spin_orbit_per_eV_per_atom": 0.48, "dimensions_of_bonding": 3, "is_polar": false, "nearest_neighbours_Å": {"W–Fe": 2.61, "W–W": 2.7}, "neighbours": {"W1": "14 W (8 at 2.70 to 2.75 and 6 at 3.14 to 3.15 Å)", "W2": "4 Fe (2 at 2.61 and 2 at 3.02 Å) and 10 W (6 at 2.70 to 2.75 and 4 at 3.14 to 3.15 Å)", "Fe": "8 W (4 at 2.61 and 4 at 3.02 Å) and 4 Fe at 2.70 Å"}, "lowest_mixture_of_other_formulas": [{"formula": "W", "share_of_atoms": 0.75}, {"formula": "Fe", "share_of_atoms": 0.25}], "energy_above_that_mixture_meV_per_atom": 110}, "structure": {"cell": {"a": 3.154, "b": 4.376, "c": 8.667}, "sites": [["W", "2a", 0, 0, 0], ["W", "4l", 0, 0.5, 0.2606], ["Fe", "2d", 0, 0, 0.5]], "relaxed_in": "r²SCAN", "before_relaxation": {"source": "a calculated one from the Alexandria database", "space_group": "Cmmm", "cell": {"a": 3.171, "b": 4.396, "c": 8.68}, "sites": [["W", "2a", 0, 0, 0], ["W", "4l", 0, 0.5, 0.2623], ["Fe", "2d", 0, 0, 0.5]]}}, "run_times": {"relaxation_and_ground_state": ["The learned potential PET-OMat, first guess at the structure, which DFT may not use (4 atoms): 10 s on 4 vCPUs (AMD EPYC).", "r²SCAN single point, 9 runs: from 6 s (4 atoms, 216 k-points, spin-polarised) to 24 s (8 atoms, 400 k-points, spin-polarised, light settings) on 4 vCPUs (Intel Xeon), summing to 2.0 min.", "r²SCAN single point, 9 runs (spin-polarised): from 8 s (8 atoms, 512 k-points, light settings) to 66 s (8 atoms, 1,764 k-points) on 16 vCPUs, summing to 3.7 min.", "r²SCAN relaxation (4 atoms, 576 k-points, spin-polarised, 6 steps): 19 s on 4 vCPUs (Intel Xeon).", "r²SCAN relaxation, 4 runs (spin-polarised): from 18 s (4 atoms, 3,528 k-points, 6 steps) to 57 s (8 atoms, 810 k-points, 5 steps) on 16 vCPUs, summing to 2.1 min.", "r²SCAN single point with band energies (8 atoms, 1,764 k-points, bands at 330 k-points, spin-polarised): 27 s on 16 vCPUs (AMD EPYC).", "r²SCAN single point with density of states (8 atoms, 162 k-points, 1,296-point k-mesh for the density of states, spin-polarised): 11 s on 16 vCPUs (AMD EPYC).", "r²SCAN+SOC single point with density of states (8 atoms, 162 k-points, 1,296-point k-mesh for the density of states): 69 s on 16 vCPUs (Intel Xeon).", "Together these used 2.2 vCPU-hours."]}}